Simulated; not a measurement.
{"step": "Si• + H₂ → Si–H + H", "site": "a dangling bond on Si, backed by three Si", "place": "1.0 Å into the Si from interface 2, Si(001) under Si₂N₂O", "stack": "Si₂N₂O on Si(001)", "series": ["a molecule that passivates one dangling bond and frees an H atom (at H120, a dangling bond on Si, backed by three Si) in a stack of Si₂N₂O on Si(001), by the molecule", "the step X• + H₂ → X–H + H (X is the site's own atom), at the dangling bonds in a stack of Si₂N₂O on Si(001)"], "model": "The clean cell has 244 atoms and is 11.5 × 11.5 Å in the plane. It repeats 18 Å of Si and 10 Å of amorphous Si₂N₂O, with no vacuum. In the plane the Si has r²SCAN's lattice constant (a = 5.444 Å). The film is one small, fully bonded network of about 2.9 g/cm³, which stands in for the glass. The channel's atoms with one, two and three bonds to O or N number 2, 6 and 1 at interface 1, and 2, 6 and 1 at interface 2. The cell is one of 48 networks that were annealed by switching bonds under a model of springs, with eight H atoms on chosen sorts of site. The learned potential PET-MAD relaxed the lowest, and r²SCAN chose among eight for a low energy, a clean gap, a small field in the channel and a usual density. The first choice broke bonds as it aged, and this is a later one. The cell was aged until 47 anneals and pushes with PET-MAD proposed nothing that r²SCAN put 0.01 eV lower. r²SCAN then relaxed its atoms and its period. A real interface has many local structures, and this is only one.", "method": "Plane-wave PAW DFT in our DFT code, with waves that fade out about a cutoff of 510 eV and end at 561, the one k-point (¼, ¼, ¼) and 0.01 eV of Gaussian smearing. A model of springs sketched routes for this step, with its possible partners and the sides from which they meet. A learned potential followed those, and proposed 2 routes. The meta-GGA r²SCAN took a single point at each one's top, and relaxed the ends of each, with all atoms free in a fixed lattice. It ran a climbing-image nudged elastic band of five inner images on 1 of them. The screened hybrid HSE06 then relaxed that route's ends and band again. The values in the double range-separated hybrid HISS and the long-range corrected hybrid LC-ωPBE are single points on HSE06's structures. The values in r²SCAN+rVV10 and the GGA RPBE are single points on r²SCAN's structures. The periodic images of each stage's fitted dipole are removed by this study's own model of layered dielectrics. Every functional's start, top and end were solved with a search for lower electronic states. This is one step at one site of one model, and another mechanism can be lower. The energies have no vibrations, tunnelling or temperature.", "known_errors": "Against 10 measured activation energies of H₂'s reaction with dangling bonds and of the H's loss, with zero-point terms, HSE06 was 0.35 eV off on average (16% of their size). That missed our marks, but beat predicting no change between like cases. The others' mean misses were: HISS 0.36 eV (17%), r²SCAN 0.39 eV (18%). At the Si and Ge of a channel, its barriers counted from H₂ in the gas were on average 0.33 eV too low (21%), and its energies to free an H atom 0.48 eV too high (18%). Some of the measured barriers count from H₂ dissolved in the oxide, which could move that first error by 0.1 eV (6%) either way. Those are all in Si, SiGe, SiC or SiO₂, and no other material's, passivant's or step's energy was checked. In 162 cases drawn at random, a wider search from another seed found a top over 0.1 eV lower in r²SCAN for 11, by up to 1.05 eV (65% of its barrier). In 124 cases, VASP's r²SCAN barrier on the same structures differed by 0.01 eV on average (0.9%). A site alone was relaxed once from the clean stack's structure, with no search for lower forms. ", "notes": ["In HSE06 and r²SCAN the H that is given off ends bonded to Si2, and not as a free atom.", "In HSE06 and r²SCAN the program warned that an end may lie above its minimum, which would make the barrier from it too low.", "In HSE06 the path dips at least 0.06 eV under its end on that side of the top, so the barrier from that dip is higher.", "In r²SCAN the path dips at least 0.09 eV under its end on that side of the top, so the barrier from that dip is higher."], "conventions": "The reaction energy is the end's less the start's. Each is this route's own local minimum, with the reactants or the products side by side, and their lowest form can lie well under it. Atoms keep their numbers in the clean stack, but for added ones and the site's own H, which follow those, and z runs across the layers. Each near atom is given in one periodic image, so a bond may cross the cell's edge. An IAO charge is an atom's charge in our DFT code's intrinsic atomic orbitals.", "bonds_in_HSE06": {"broken": ["H245–H246"], "formed": ["Si2–H246", "Si8–H245"]}, "barrier_eV": {"HSE06": 0.82, "HISS": 0.88, "LC-ωPBE": 0.82, "r²SCAN": 0.8, "r²SCAN+rVV10": 0.79, "RPBE": 0.81}, "reverse_barrier_eV": {"HSE06": 0.9, "HISS": 0.91, "LC-ωPBE": 0.84, "r²SCAN": 0.87, "r²SCAN+rVV10": 0.85, "RPBE": 0.91}, "reaction_energy_eV": {"HSE06": -0.08, "HISS": -0.02, "LC-ωPBE": -0.02, "r²SCAN": -0.07, "r²SCAN+rVV10": -0.06, "RPBE": -0.1}, "eV over the neutral dangling bond alone and H₂ in the gas": {"start": {"HSE06": 0.63, "HISS": 0.59, "LC-ωPBE": 0.62, "r²SCAN": 0.59, "r²SCAN+rVV10": 0.49, "RPBE": 0.93}, "top": {"HSE06": 1.46, "HISS": 1.47, "LC-ωPBE": 1.44, "r²SCAN": 1.39, "r²SCAN+rVV10": 1.28, "RPBE": 1.74}, "end": {"HSE06": 0.56, "HISS": 0.56, "LC-ωPBE": 0.59, "r²SCAN": 0.52, "r²SCAN+rVV10": 0.43, "RPBE": 0.83}}, "eV over the neutral passivated site alone and a free H atom": {"start": {"HSE06": -0.61, "HISS": -0.57, "LC-ωPBE": -0.48, "r²SCAN": -0.77, "r²SCAN+rVV10": -0.83, "RPBE": -0.57}, "top": {"HSE06": 0.21, "HISS": 0.31, "LC-ωPBE": 0.34, "r²SCAN": 0.03, "r²SCAN+rVV10": -0.05, "RPBE": 0.24}, "end": {"HSE06": -0.69, "HISS": -0.6, "LC-ωPBE": -0.5, "r²SCAN": -0.84, "r²SCAN+rVV10": -0.9, "RPBE": -0.68}}, "reaction_energy_between_the_separated_parts_eV": {"HSE06": 1.24, "HISS": 1.16, "LC-ωPBE": 1.09, "r²SCAN": 1.36, "r²SCAN+rVV10": 1.33, "RPBE": 1.51}, "agreement_of_the_functionals": {"spread_of_the_barrier": "0.09 eV, or 11% of HSE06's barrier", "all_give_the_reaction_energy_one_sign": true}, "paths": {"HSE06": {"distance_along_it_angstrom": [0.0, 0.85, 1.71, 2.64, 3.43, 4.45, 5.15], "uncorrected_energy_eV": [0.0, 0.11, 0.82, 0.33, -0.14, -0.06, -0.08], "lengths_angstrom": {"Si2–H246": [3.09, 3.13, 2.81, 2.39, 2.74, 2.34, 1.66], "Si8–H245": [2.42, 2.11, 1.52, 1.47, 1.48, 1.47, 1.47], "H245–H246": [0.75, 0.76, 1.38, 1.93, 2.32, 2.27, 2.33]}}, "r²SCAN": {"distance_along_it_angstrom": [0.0, 0.86, 1.61, 2.44, 3.31, 3.88, 4.86], "uncorrected_energy_eV": [0.0, 0.13, 0.8, 0.45, -0.16, -0.14, -0.07], "lengths_angstrom": {"Si2–H246": [3.13, 3.1, 2.84, 2.46, 2.72, 2.57, 1.69], "Si8–H245": [2.35, 2.03, 1.51, 1.47, 1.48, 1.48, 1.47], "H245–H246": [0.75, 0.76, 1.41, 1.88, 2.3, 2.26, 2.33]}}}, "hydrogen's_vibrations_in_r²SCAN": {"moving_atoms_with_all_others_held": ["H245", "H246"], "harmonic_modes_per_cm": {"start": [183, 413, 504, 587, 636, 4261], "top": ["553i", 387, 520, 635, 651, 1988], "end": [514, 639, 770, 825, 1133, 2246], "H₂ in the gas": [4437]}, "zero_point_energy_to_add_eV": {"barrier": {"H": -0.149, "D": -0.105}, "top_over_H₂_in_the_gas": {"H": -0.02, "D": -0.01}, "reverse_barrier": {"H": -0.121, "D": -0.085}, "reaction_energy": {"H": -0.028, "D": -0.02}}}, "rates": {"about": "Estimates as (kT/h) exp(−barrier/kT), with any zero-point term above, and with no entropy or tunnelling. They are for atoms that already lie as at that end, so the supply of a reactant isn't in them. A barrier under 0.15 eV has none, nor has a path with no top between its ends, or an end that is held or that lies over a dip. The isotope ratio is from the harmonic partition functions of the modes above. An error of 0.1 eV is a factor of 18 at 125 °C, and of 6 at 400 °C.", "forward at 125 °C": {"log10_per_second": {"HSE06": 4.4, "HISS": 3.7, "LC-ωPBE": 4.4, "r²SCAN": 4.7, "r²SCAN+rVV10": 4.8, "RPBE": 4.6}, "spread_in_decades": 1.1, "rate_over_that_with_D_for_every_moving_H": 4.6}, "forward at 400 °C": {"log10_per_second": {"HSE06": 8.1, "HISS": 7.7, "LC-ωPBE": 8.1, "r²SCAN": 8.3, "r²SCAN+rVV10": 8.3, "RPBE": 8.2}, "spread_in_decades": 0.6, "rate_over_that_with_D_for_every_moving_H": 2.8}, "reverse at 125 °C": {"log10_per_second": {"HSE06": 3.1, "HISS": 2.9, "LC-ωPBE": 3.8, "r²SCAN": 3.4, "r²SCAN+rVV10": 3.7, "RPBE": 2.9}, "spread_in_decades": 0.9, "rate_over_that_with_D_for_every_moving_H": 2.6}, "reverse at 400 °C": {"log10_per_second": {"HSE06": 7.3, "HISS": 7.2, "LC-ωPBE": 7.8, "r²SCAN": 7.5, "r²SCAN+rVV10": 7.7, "RPBE": 7.2}, "spread_in_decades": 0.6, "rate_over_that_with_D_for_every_moving_H": 1.8}}, "electrons_in_HSE06": {"gap of Si, eV": 1.13, "start": {"iao_charges": {"H245": -0.01, "H246": 0.02, "Si8": -0.04}, "hirshfeld_spins": {"Si8": 0.51}, "localised orbitals over the valence edge of Si": [{"eV": 0.03, "spin": "up", "filling": 1.0, "largest_shares": {"Si8": 0.35, "H245": 0.06}}, {"eV": 1.34, "spin": "down", "filling": 0.0, "largest_shares": {"Si8": 0.18, "Si17": 0.03, "Si2": 0.03, "Si20": 0.03}}]}, "top": {"iao_charges": {"H245": -0.06, "H246": -0.02, "Si8": 0.12}, "hirshfeld_spins": {"H246": 0.44, "Si8": 0.11, "Si192": 0.08}, "localised orbitals over the valence edge of Si": [{"eV": 1.42, "spin": "down", "filling": 0.0, "largest_shares": {"H246": 0.17, "Si16": 0.04, "Si8": 0.04, "H245": 0.03}}]}, "end": {"iao_charges": {"H245": -0.09, "H246": -0.12, "Si8": 0.18}, "hirshfeld_spins": {"Si8": 0.19, "H246": 0.13, "Si2": 0.12, "Si10": 0.1}, "localised orbitals over the valence edge of Si": [{"eV": 0.08, "spin": "up", "filling": 1.0, "largest_shares": {"H246": 0.12, "Si8": 0.12, "Si10": 0.1, "Si16": 0.08}}, {"eV": 1.03, "spin": "down", "filling": 0.0, "largest_shares": {"H246": 0.14, "Si8": 0.14, "Si10": 0.09, "Si16": 0.08}}]}}, "ends_in_HSE06": {"start": [{"atom": "H245", "bonds_angstrom": {"H246": 0.746}}, {"atom": "H246", "bonds_angstrom": {"H245": 0.746}}, {"atom": "Si8", "bonds_angstrom": {"Si16": 2.337, "Si17": 2.342, "Si2": 2.435}, "bond_angles_degrees": [111.2, 111.8, 114.3]}], "end": [{"atom": "H245", "bonds_angstrom": {"Si8": 1.474}}, {"atom": "H246", "bonds_angstrom": {"Si2": 1.663}}, {"atom": "Si8", "bonds_angstrom": {"H245": 1.474, "Si17": 2.362, "Si16": 2.371}, "bond_angles_degrees": [110.3, 111.5, 116.8]}]}, "near_atoms_in_HSE06_angstrom": {"start": {"H246": [-0.07, 0.97, -0.39], "H245": [-0.48, 0.43, -0.08], "Si192": [1.97, -0.41, -1.04], "Si8": [-0.68, 0.62, 2.32], "O244": [-2.23, -0.73, -0.61], "N144": [2.41, 0.3, 0.48], "N160": [1.37, 0.8, -2.12], "N152": [1.15, -1.88, -1.04], "Si2": [1.75, 0.61, 2.08], "N149": [-0.58, -0.87, -2.92], "Si205": [-1.9, -1.44, -2.04], "Si201": [0.0, 0.69, -3.16], "O242": [-0.68, 3.13, -0.62], "Si194": [1.25, -2.97, 0.36], "Si208": [-3.42, 0.34, -0.28], "N130": [-0.31, -3.38, 0.81], "O226": [-2.98, 1.8, -0.77], "Si181": [-1.89, 2.66, -1.62], "N150": [-1.35, 1.76, -2.99], "Si17": [-1.56, -1.32, 3.3], "O240": [-3.83, 0.35, 1.27], "Si11": [2.31, -1.18, 3.53], "Si16": [-1.43, 2.54, 3.43], "Si1": [2.47, -3.14, 2.31], "Si20": [0.32, -1.38, 4.78], "Si19": [0.47, 2.59, 4.78]}, "top, those over 0.1 Å from the start": {"H246": [0.0, 0.0, 0.0], "H245": [-0.96, 0.69, 0.72], "Si8": [-0.66, 0.65, 2.2], "N152": [1.25, -1.98, -1.13]}, "end, those over 0.1 Å from the start": {"H246": [0.55, -0.62, 1.68], "H245": [-1.04, 0.83, 0.8], "Si8": [-0.76, 0.68, 2.23], "Si2": [1.75, 0.48, 2.04]}}, "run_times": ["r²SCAN relaxation in our DFT code (244 atoms): 43 s on 16 vCPUs (AMD EPYC).", "r²SCAN single point with a search for lower states in our DFT code, 5 runs (243 to 245 atoms): 87 to 246 s each on 16 vCPUs (AMD EPYC, Intel Xeon).", "sketches of the reaction's routes from a model of springs: 5 s on 2 vCPUs (AMD EPYC).", "searches for saddles and their ends with a learned potential, and not DFT (245 atoms): 35 s on one shared H100.", "r²SCAN single point in our DFT code, 2 runs (245 atoms): 48 to 94 s each on 16 vCPUs (AMD EPYC, Intel Xeon).", "r²SCAN relaxation of a reaction's end in our DFT code, 7 runs (243 to 245 atoms): 80 to 475 s each on 16 vCPUs (AMD EPYC, Intel Xeon).", "r²SCAN elastic band in our DFT code (245 atoms): 2,047 s on 16 vCPUs (AMD EPYC).", "HSE06 relaxation in our DFT code (244 atoms): 251 s on 16 vCPUs (AMD EPYC).", "HSE06 single point with a search for lower states in our DFT code (244 atoms): 364 s on 32 vCPUs (AMD EPYC).", "HSE06 relaxation of a reaction's end in our DFT code, 3 runs (243 to 245 atoms): 20 to 34 s each on one H200.", "HSE06 elastic band in our DFT code (245 atoms): 183 s on one H200.", "HSE06 single point with a search for lower states in our DFT code, 4 runs (243 to 245 atoms): 26 to 35 s each on one H200.", "HISS single point with a search for lower states in our DFT code, 4 runs (243 to 245 atoms): 42 to 43 s each on one H200.", "HISS single point with a search for lower states in our DFT code (244 atoms): 365 s on 32 vCPUs (AMD EPYC).", "RPBE single point with a search for lower states in our DFT code, 5 runs (243 to 245 atoms): 56 to 147 s each on 16 vCPUs (AMD EPYC, Intel Xeon).", "r²SCAN+rVV10 single point with a search for lower states in our DFT code, 5 runs (243 to 245 atoms): 101 to 146 s each on 16 vCPUs (AMD EPYC).", "LC-ωPBE single point with a search for lower states in our DFT code, 5 runs (243 to 245 atoms): 55 to 68 s each on one H200.", "r²SCAN displacements of hydrogen in our DFT code, 3 runs (245 atoms): 360 to 561 s each on 16 vCPUs (AMD EPYC, Intel Xeon)."]}